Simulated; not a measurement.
{"formula": "MgIn2Te4", "space_group": "P-42m", "property": "refractive index and optical absorption", "method": {"name": "r²SCAN+rVV10 by independent particles, moved to HSE06's gap, without excitons, local fields, phonons or spin–orbit coupling", "program": "dft", "known_error": "In our tests on 54 crystals with direct gaps over 1.2 eV, it missed the refractive index measured below the gap by 3% on average, while Abbe numbers were about a quarter too high, and absorption near the edge was often only half the measured."}, "notes": ["If p, d or f levels of Te form a band edge, spin–orbit coupling mixes them, which can shrink the spread between polarisations.", "The onsets share the error of HSE06's gap. In our tests on 150 semiconductors to which it gave 1 to 4 eV, HSE06 missed the measured gap by 0.3 eV on average, and was up to about 1 eV too narrow in ionic ones.", "The remaining notes are on the crystal's structure and ground state.", "The gap in r²SCAN+rVV10 is typically 20 to 30% too narrow, by our tests.", "With spin–orbit coupling a gap in r²SCAN+rVV10 is usually too narrow, so it needn't be nearer the real one than the gap without."], "caution": "Some of these results are doubtful; see the notes after them.", "values": {"refractive_index_at_long_wavelengths": 2.77, "electronic_permittivity": 7.66, "refractive_index_at_589_nm": 3.23, "refractive_index_at_589_nm_by_polarisation": {"across c": 3.2, "along c": 3.3}, "birefringence_at_long_wavelengths": 0.043, "birefringence_at_589_nm": 0.108, "abbe_number": null, "onset_of_direct_absorption_at_1_per_μm_eV": 1.69, "onset_above_band_gap_eV": 0.08, "onset_of_direct_absorption_at_10_per_μm_eV": 2.53, "direct_absorption_at_589_nm_per_μm": 4.5, "efficiency_of_an_ideal_solar_cell_0.5_μm_thick_by_direct_absorption_percent": 27.1}, "structure": {"cell": {"a": 6.244, "c": 6.311}, "sites": [["Mg", "1a", 0, 0, 0], ["In", "2f", 0.5, 0, 0.5], ["Te", "4n", 0.2717, 0.2717, 0.2261]], "relaxed_in": "r²SCAN+rVV10", "starting_structure": "a calculated one from the Alexandria database"}, "ground_state": {"method": "r²SCAN+rVV10", "program": "dft", "energy_above_hull_meV_per_atom": 0, "magnetic_order": "none"}, "notes_on_the_results": {"notes": ["Every transition is moved up by 0.36 eV, which makes the least direct gap 1.62 eV, as in HSE06. That is also its band gap.", "The transition across r²SCAN+rVV10's least direct gap, at Γ, is allowed: its Kane energy 2|p|²/m is 3.85 eV, as a mean over polarisations (5.8 across c and 0.00 along c). That is summed over the 2 transitions within about 0.03 eV of the lowest.", "Some polarisation reaches 1 per μm at 1.66 eV, and at 1.84 eV all of them do, a spread of 0.18 eV. By axis, it is first reached at 1.66 eV across c and 1.84 eV along c.", "Up to 9 eV, the mean ε₂, smoothed by 0.1 eV, has peaks of 9.5 at 4.1 eV and 12 at 5.1 eV.", "Light of 589 nm lies above the direct gap, so the index there is the real part of a complex one, which we haven't tested and which can change fast with the wavelength. The mean index rises by 0.2648 from 656 to 486 nm, for an Abbe number of 8.4, which doesn't count, since the crystal absorbs at or near those wavelengths.", "Sunlight (AM1.5G) offers 24.9 mA/cm² above the band gap of 1.62 eV, of which a film 500 nm thick on a mirror, with no reflection at its front, absorbs 22.3. With only the radiative loss of a perfect absorber with that gap, a film's efficiency would be 27.1%.", "Spin–orbit coupling, which is left out, narrows the least direct gap by 0.28 eV, and may move the onsets by as much. The absorption at 589 nm could then be much stronger."]}, "run_times": {"this_property": ["HSE06 single point with band energies (7 atoms, 54 k-points, bands at 4 k-points): 18 s on 16 vCPUs (AMD EPYC).", "r²SCAN+rVV10 single point with independent-particle optics (7 atoms, 5×5×5 k-mesh, 93 bands, k·p interpolation between the k-points): 43 s on 4 vCPUs (AMD EPYC).", "r²SCAN+rVV10 single point with independent-particle optics (7 atoms, 5×5×5 k-mesh, 1 k-point for the optics, 13 empty bands): 19 s on 4 vCPUs (AMD EPYC).", "Together these used 8.9 vCPU-minutes."]}}